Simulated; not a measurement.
{"formula": "Ta4MoSe10", "space_group": "Cm", "property": "magnetic ground state among collinear orders", "method": {"name": "r²SCAN+rVV10", "program": "dft", "known_error": "On metals with no moment on V to Ni or in an f shell in our tests, it told rightly whether a magnet has a net moment or is an antiferromagnet in 4 of 7, gave moments to 7 of 18 that have no magnetic order, and made weak magnets' moments several times too large. Its competing phases and elements may have used any of our builds. Put on one zero, their energies agreed within 0.13 meV per atom in nine of ten, but about one magnetic run in fifty ended in another state."}, "notes": ["The moments are spins alone, and a site's is that within a sphere whose radius is about 0.4 of its atom's shortest bond.", "A label such as Ta2 counts that element's sites, in the structure's order.", "The values with spin–orbit coupling rest on a further run, with no atom moved and the spins started along c. All the others leave it out.", "The polarisation is averaged over about 0.1 eV.", "The magnetic orders were compared without spin–orbit coupling, which is strong on Ta, and can change which is lowest.", "r²SCAN+rVV10 can give a metal moments that are too large, or that the real one lacks, and can choose the wrong order."], "caution": "Some of these results are doubtful; see the notes after them.", "values": {"magnetic_order": "ferromagnetic", "kind_of_order_is_decided_in_this_method": false, "net_moment_μB_per_formula_unit": 1.83, "magnetisation_T": 0.065, "site_moments_μB": {"Ta2": 0.23, "Ta3": 0.26, "Ta4": 0.41}, "spin_polarisation_at_fermi_level_percent": 15, "with_spin_orbit": {"sizes_of_spin_moments_μB": {"Ta": {"from": 0.02, "to": 0.38}}, "net_spin_moment_μB_per_formula_unit": 1.67}, "without_it_on_the_same_k_points": {"sizes_of_spin_moments_μB": {"Ta": {"from": 0.02, "to": 0.4}}, "net_spin_moment_μB_per_formula_unit": 1.82}, "list_of_orders": [{"order": "parallel spins", "energy_meV_per_magnetic_atom": 0}, {"order": "spins opposed in none of the Ta2–Ta3 pairs at 6.04 Å, all at 6.73 Å and all at 6.77 Å", "energy_meV_per_magnetic_atom": 1.1}, {"order": "spins opposed in none of the Ta2–Ta3 pairs at 6.04 Å, all at 6.73 Å and none at 6.77 Å", "energy_meV_per_magnetic_atom": 1.6}, {"order": "spins opposed in none of the Ta2–Ta3 pairs at 6.04 Å, none at 6.73 Å and all at 6.77 Å", "energy_meV_per_magnetic_atom": 2.2}]}, "structure": {"cell": {"a": 18.92, "b": 3.425, "c": 10.226, "beta": 97.54}, "sites": [["Ta", "2a", 0, 0, 0], ["Ta", "2a", 0.1911, 0, 0.6187], ["Ta", "2a", 0.3942, 0, 0.2101], ["Ta", "2a", 0.7934, 0, 0.4131], ["Mo", "2a", 0.5932, 0, 0.8148], ["Se", "2a", 0.1328, 0, 0.9966], ["Se", "2a", 0.1907, 0, 0.3626], ["Se", "2a", 0.328, 0, 0.6012], ["Se", "2a", 0.3947, 0, 0.9584], ["Se", "2a", 0.5292, 0, 0.1934], ["Se", "2a", 0.5905, 0, 0.5633], ["Se", "2a", 0.7278, 0, 0.8028], ["Se", "2a", 0.7916, 0, 0.1583], ["Se", "2a", 0.9295, 0, 0.3979], ["Se", "2a", 0.9934, 0, 0.7527]], "relaxed_in": "r²SCAN+rVV10", "starting_structure": "a calculated one from the Alexandria database"}, "ground_state": {"method": "r²SCAN+rVV10", "program": "dft", "energy_above_hull_meV_per_atom": 3}, "notes_on_the_results": {"notes": ["By their coarse meshes of k-points, the list's energies can be several meV off.", "The magnetic order is undecided, since the lowest states are too close to rank with confidence. One of them has opposed spins and no net moment, and the values are for another.", "This is the lowest state found from 21 collinear starts. The list's distances and energies, per magnetic atom, are from rougher runs with fewer k-points, on the structure relaxed from parallel spins. With the two compared states relaxed and with the full k-points, the best other state lies 1.6 meV per magnetic atom higher. The list leaves out further states, from +7.2 up. The atoms that count as magnetic here are 3/4 of the Ta.", "It isn't a half-metal: the minority spin has a gap of 0.08 eV, but the Fermi level lies 0.14 eV above it."]}}